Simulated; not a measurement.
{"formula": "ErZnAsO", "space_group": "P4/nmm", "property": "refractive index and optical absorption", "method": {"name": "r²SCAN by independent particles, moved to HSE06's gap, without excitons, local fields, phonons or spin–orbit coupling", "program": "our DFT code"}, "notes": ["The 4f electrons of Er are held in the core, so every transition from or to them is missing, and the real crystal can absorb light below these onsets.", "The onsets share the error of HSE06's gap. In our tests on six semiconductors with 4f electrons in the core, HSE06's gap was narrower than the measured one, mostly an edge of absorption, by 0.35 eV on average and by up to 0.6.", "The remaining notes are on the crystal's structure and ground state.", "Er is calculated as trivalent, with its 4f electrons held in the core, so their moment and levels are left out. Its PAW file is pslibrary's, regenerated with an added f projector that was set by agreement with VASP.", "The gap in r²SCAN is typically 20 to 30% too narrow, by our tests."], "caution": "Some of these results are doubtful; see the notes after them.", "values": {"refractive_index_at_long_wavelengths": 3.04, "electronic_permittivity": 9.21, "refractive_index_at_589_nm": 3.42, "refractive_index_at_589_nm_by_polarisation": {"across c": 3.53, "along c": 3.19}, "birefringence_at_long_wavelengths": 0.167, "birefringence_at_589_nm": 0.339, "abbe_number": null, "onset_of_direct_absorption_at_1_per_μm_eV": 2.37, "onset_above_band_gap_eV": 0.64, "onset_of_direct_absorption_at_10_per_μm_eV": 2.89, "direct_absorption_at_589_nm_per_μm": 0.074, "efficiency_of_an_ideal_solar_cell_0.5_μm_thick_by_direct_absorption_percent": 10.7}, "structure": {"origin_choice": 2, "cell": {"a": 3.901, "c": 8.821}, "sites": [["Er", "2c", 0.25, 0.25, 0.3799], ["Zn", "2a", 0.75, 0.25, 0], ["As", "2c", 0.25, 0.25, 0.817], ["O", "2b", 0.75, 0.25, 0.5]], "relaxed_in": "r²SCAN", "starting_structure": "a calculated one from the Materials Project"}, "ground_state": {"method": "r²SCAN", "program": "our DFT code", "energy_above_hull_meV_per_atom": 0, "magnetic_order_without_4f_moments": "none"}, "notes_on_the_results": {"notes": ["Every transition is moved up by 0.19 eV, which makes the least direct gap 1.76 eV, as in HSE06. The band gap in HSE06 is 1.74 eV, and without phonons nothing is absorbed between the two.", "The transition across r²SCAN's least direct gap, at Γ, is forbidden or nearly so: its Kane energy 2|p|²/m is under 0.01 eV. The first transition at that point whose mean Kane energy is 1 eV or more lies 0.57 eV higher.", "Direct absorption that is under 1 per μm, but can still matter in a thick piece, begins at the least direct gap of 1.76 eV.", "Some polarisation reaches 1 per μm at 2.35 eV, and at 2.93 eV all of them do, a spread of 0.58 eV. By axis, it is first reached at 2.35 eV across c and 2.93 eV along c.", "Up to 9 eV, the mean ε₂, smoothed, has peaks of 8.6 at 3.2 eV and 27 at 4.5 eV.", "Light of 589 nm lies above the direct gap, so the index there is the real part of a complex one, which we haven't tested and which can change fast with the wavelength. The mean index rises by 0.4252 from 656 to 486 nm, for an Abbe number of 5.7, which doesn't count, since the crystal absorbs at or near those wavelengths.", "Sunlight (AM1.5G) offers 21.4 mA/cm² above the band gap of 1.74 eV, of which a film 500 nm thick on a mirror, with no reflection at its front, absorbs 8.3. With only the radiative loss of a perfect absorber with that gap, a film's efficiency would be 10.7%."], "on_the_method": {"known_error": "We have no test with 4f electrons held in the core, and in our tests on 54 other crystals with direct gaps over 1.2 eV, it missed the refractive index measured below the gap by 3% on average."}}, "run_times": {"this_property": ["Our DFT code, HSE06 single point with band energies (8 atoms, 64 k-points, bands at 1 k-point): 26 s on 16 vCPUs (AMD EPYC).", "Our DFT code, r²SCAN single point with independent-particle optics, 2 runs (8 atoms, 128 k-points): 10 s (1 k-point for the optics, 23 empty bands) and 1.7 min (38 empty bands) on 4 vCPUs (AMD EPYC).", "Together these used 14 vCPU-minutes."]}}